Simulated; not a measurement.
{"formula": "Au2InSn2", "space_group": "P2_1/m", "property": "optical response and colour of a metal", "method": {"name": "r²SCAN", "program": "dft", "known_error": "In our tests on 21 metals, its reflectance near 633 nm missed the measured one by 4 percentage points in the median, but by 19 to 28 in copper, TiN and AuAl₂, and in an earlier test by 38 in VN."}, "notes": ["The spectrum is that of independent particles, without local fields or spin–orbit coupling. The free electrons' damping isn't calculated, but taken as 0.1 eV. The transitions between bands are smeared by 0.1 eV, and their lifetimes, which would smooth peaks and dips, are left out.", "A reflectance is a flat surface's at normal incidence, and the colour is that of its mirror reflection in daylight. They and ε are means over polarisations. The film is free-standing and has that mean ε, and the sunlight is AM1.5G. The sphere is far smaller than the wavelength, and a value for a range is a mean over photon energy.", "r²SCAN puts the filled d bands of Au too high, so any transitions from them begin too low, in a true metal by some tenths of an eV.", "The lowest plasmon is taken as the first energy at which ε₁ rises through zero with an ε₂ under 2, or under 5 if that zero is sharp. The strongest peak of energy loss can lie far higher. Over 8 eV ε₁ often grazes zero, so the plasmon can be many eV wide, and another zero could have counted. Its energy hasn't been tested against measurement."], "structure": {"cell": {"a": 5.415, "b": 4.032, "c": 11.056, "beta": 101.92}, "sites": [["Au", "2e", 0.0353, 0.25, 0.1828], ["Au", "2e", 0.3593, 0.25, 0.5544], ["In", "2e", 0.8979, 0.25, 0.6258], ["Sn", "2e", 0.2509, 0.25, 0.9702], ["Sn", "2e", 0.568, 0.25, 0.2669]], "relaxed_in": "r²SCAN", "starting_structure": "a calculated one from the Alexandria database"}, "values": {"unscreened_plasma_energy_of_free_electrons_eV": 6.03, "least_unscreened_plasma_energy_over_polarisations_eV": 5.24, "polarisation_of_plasmon_and_onset": "in the direction in which the crystal conducts best", "lowest_plasmon_eV": 11.73, "interband_onset_eV": null, "reflectance_percent": {"450 nm": 78, "550 nm": 79, "633 nm": 77, "650 nm": 77}, "permittivity_at_633_nm": {"ε1": -25, "ε2": 26}, "interband_ε2": {"0.5 eV": 143, "0.75 eV": 102, "1 eV": 70, "1.25 eV": 49, "1.5 eV": 38, "2 eV": 25, "3 eV": 8.5, "5 eV": 3.2}, "plasmonic_quality_−ε1/ε2_at_633_nm": 0.94, "colour_CIELAB": {"L*": 91, "a*": -1, "b*": 1, "C*": 2}, "sunlight_absorbed_by_an_opaque_piece_percent": 20, "daylight_through_a_10_nm_film_percent": 15, "width_of_hyperbolic_range_eV": 0.0, "absorption_of_a_small_sphere_in_water_um2_per_um3": {"400 to 700 nm": 8.8, "700 to 1350 nm": 2.1}, "mean_interband_ε2_from_800_to_2500_nm": 76}, "ground_state": {"method": "r²SCAN", "program": "dft", "energy_above_hull_meV_per_atom": 65, "magnetic_order": "none"}, "notes_on_the_results": {"notes": ["The free electrons' plasma energy is 6.03 eV (6.4 at 30° from a, 6.4 along b and 5.2 at 18° from c). The plasmon is given for light polarised in the direction in which the crystal conducts best. With the transitions between bands, the lowest plasmon lies at 11.73 eV, where that polarisation's ε₁ rises through zero and ε₂, with the free electrons' part, is 0.91.", "For light polarised in the direction in which the crystal conducts best, the ε₂ of the transitions between bands is already over 1 at 0.3 eV, the lowest energy that is looked at, so no onset is given. A clear window, in which it stays under 1 just above the plasmon, is looked for only where the plasmon lies under 5 eV.", "At 633 nm, depending on the polarisation, the reflectance runs from 74 to 81%, a contrast of 8 points by the unrounded values.", "The absorption of a small sphere of it in water has no strong, clear peak between 0.5 and 5 eV, but rises to 169 μm² per μm³ by 5 eV. The sphere's plasmon needs ε₁ near −3.5 and a small ε₂."]}, "run_times": {"this_property": ["r²SCAN single point with independent-particle optics (10 atoms, 252 k-points, 126-point k-mesh for the optics, 149 bands, k·p interpolation between the k-points): 28 s on 16 vCPUs (AMD EPYC)."]}}